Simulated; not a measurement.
{"formula": "Y3Mg3Pd2Zn", "space_group": "P-62m", "property": "relaxed structure and formation energy", "method": {"name": "r²SCAN", "program": "dft", "known_error": "On alloys and other crystals with few anions or none in our tests, it missed measured formation enthalpies by 0.05 eV per atom and volumes by 1.5% on average. Its competing phases and elements may have used any of our builds. Put on one zero, their energies agreed within 0.13 meV per atom in nine of ten, but about one magnetic run in fifty ended in another state."}, "notes": ["A learned potential took the relaxation's first steps, and DFT finished it. No distortion of lower symmetry was looked for, except any that an order of spins or orbitals brings, so the crystal may be unstable against one.", "The hull is built from a list of measured and predicted phases of these elements, in the same method. Most of those were relaxed by a learned potential and then loosely by DFT, which in a few left the potential's cell as it was.", "In our tests the cohesive energies of 22 transition metals missed by 0.4 eV per atom on average, and a compound carries its elements' errors in proportion.", "The states at the Fermi level are averaged over about 0.1 eV.", "Our list of phases has no other structure of this formula, so none was compared."], "values": {"formation_energy_eV_per_atom": -0.549, "energy_above_hull_meV_per_atom": 15, "cohesive_energy_eV_per_atom": 3.57, "band_gap_eV": 0.0, "states_at_fermi_level_per_eV_per_atom": 0.77, "unenhanced_sommerfeld_coefficient_mJ_per_K2_per_mol_of_atoms": 1.82, "density_g_per_cm3": 5.21, "volume_Å3_per_atom": 21.89, "magnetic_order": "none", "dimensions_of_bonding": 3, "is_polar": false, "nearest_neighbours_Å": {"Mg–Zn": 2.74, "Mg–Pd": 2.88, "Y–Pd": 3.03}, "neighbours": {"Y": "4 Pd at 3.03 Å, 1 Zn at 3.12 Å and 6 Mg (2 at 3.24 and 4 at 3.39 Å)", "Mg": "2 Zn at 2.74 Å, 2 Pd at 2.88 Å, 2 Mg at 3.20 Å and 6 Y (2 at 3.24 and 4 at 3.39 Å)", "Pd": "3 Mg at 2.88 Å and 6 Y at 3.03 Å", "Zn": "6 Mg at 2.74 Å and 3 Y at 3.12 Å"}, "shortest_distances_of_other_pairs_Å": {"Y–Y": 3.9}, "lowest_mixture_of_other_formulas": [{"formula": "YMgPd", "space_group": "P-62m", "share_of_atoms": 0.667, "formation_energy_eV_per_atom": -0.688, "structure_is_from": "the Materials Project"}, {"formula": "YMgZn", "space_group": "P-62m", "share_of_atoms": 0.333, "formation_energy_eV_per_atom": -0.317, "structure_is_from": "the Materials Project"}], "energy_above_that_mixture_meV_per_atom": 15}, "structure": {"cell": {"a": 7.502, "c": 4.042}, "sites": [["Y", "3f", 0.4164, 0, 0], ["Mg", "3g", 0.754, 0, 0.5], ["Pd", "2d", "1/3", "2/3", 0.5], ["Zn", "1a", 0, 0, 0]], "relaxed_in": "r²SCAN", "before_relaxation": {"source": "a calculated one from the Open Quantum Materials Database", "space_group": "P-62m", "cell": {"a": 7.525, "c": 4.055}, "sites": [["Y", "3f", 0.4152, 0, 0], ["Mg", "3g", 0.7514, 0, 0.5], ["Pd", "2d", "1/3", "2/3", 0.5], ["Zn", "1a", 0, 0, 0]]}}, "notes_on_the_results": {"notes": ["The formation energy is relative to hcp Y (ferromagnetic in r²SCAN, unlike the real metal; the moments lower that metal by about 40 meV per Y atom), hcp Mg, fcc Pd (ferromagnetic in r²SCAN, unlike the real metal; the moments lower that metal by about 10 meV per Pd atom) and hcp Zn.", "No lower state came from starting with parallel or opposed spins."]}, "run_times": {"relaxation_and_ground_state": ["The learned potential PET-MAD, first guess at the structure, which DFT may not use (9 atoms): 12 s on 4 vCPUs (Intel Xeon).", "r²SCAN single point, 10 runs (9 atoms): from 9 s (225 k-points, light settings) to 26 s (225 k-points, spin-polarised, light settings) on 4 vCPUs (AMD EPYC), summing to 2.6 min.", "r²SCAN single point, 4 runs (18 atoms, spin-polarised, light settings): from 13 s (5×5×5 k-mesh) to 30 s (180 k-points) on 16 vCPUs (AMD EPYC), summing to 90 s.", "r²SCAN relaxation (9 atoms, 250 k-points, 5 steps): 22 s on 4 vCPUs (AMD EPYC).", "r²SCAN relaxation (9 atoms, 637 k-points, 6 steps): 19 s on 16 vCPUs (AMD EPYC).", "r²SCAN single point with band energies (9 atoms, 270 k-points, bands at 120 k-points): 14 s on 16 vCPUs (AMD EPYC).", "Together these used 46 vCPU-minutes."]}}